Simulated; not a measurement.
{"film": "amorphous In–Ga–Zn oxide (In:Ga:Zn = 1:3:2)", "defect": "two H in an oxygen vacancy", "series": "Pairs of H in oxygen vacancies in amorphous In–Ga–Zn oxide (In:Ga:Zn = 1:3:2), from site to site", "method": "Plane-wave PAW DFT in our DFT code, at the one k-point (¼, ¼, ¼) and at the film's own fixed lattice. r²SCAN found the structures, with the middle of a smooth cutoff at 330 eV in the searches and then at 540 eV. HSE06, DD-PBE0 and HISS are single points at those structures, at 510 eV. DD-PBE0 has 1/ε∞ = 0.294 of exact exchange, by the film's calculated ε∞, and HISS is a double range-separated hybrid. An even number of electrons was relaxed without spin, and then tested for a lower magnetic state in r²SCAN, but in the hybrids only at saddles with a narrow gap. \"HSE06, relaxed\" is no single point, but has each structure converged again in HSE06. At each charge DFT relaxed starting structures about the site, and for a full shell that stayed there a learned potential proposed more. The lowest form at the site was taken, which needn't be the lowest in the cell. Where hops were searched, it then settled, step by step, into any lower minimum that it reaches with its electrons kept, either over less than 0.2 eV or, if that minimum is no hop away, by a way no higher than its lowest hop. Values are for the settled form unless they say otherwise. At charge 0 only forms with both H on metals were searched, and others may lie lower. At +2, which was searched less widely, the pair is H₂, or one H on metal with a hydroxyl near it. A formation energy has the Fermi level at the conduction edge, counts O from ½O₂ and H from ½H₂ at rest, and has Kumagai and Oba's correction for a charge's images. A level (q/q′) is the Fermi level at which those charges tie. Levels are counted from the same method's conduction edge in the perfect cell, with its atoms at rest, so a negative one is in the gap and a positive one in the band. That edge is at Γ, from a 2×2×2 mesh. Electrons that spread over more than a quarter of the atoms are the band's, and give no value. Atoms' shares and charges, lengths and harmonic wavenumbers are r²SCAN's. A free energy adds the ideal gas and three modes for each atom that comes or goes, and no other change in the film's vibrations or edges. To see whether the glass itself had relaxed, each full shell's form was undone, with any missing O put back in the best of up to 25 holes. A form one hop away wasn't, and may include such a gain. It's the end of one of the lowest few hops, and others may end lower. In, Ga and Zn count as bonded to O within 2.65, 2.35 and 2.5 Å, and to H within 2.45, 2.2 and 2.25. A bond to O is broken or made if it passes that by 0.15 Å on both sides. Coordinates are in Å from the O, the vacant site, the H or the middle of two H.", "film's_making": "The film is modelled by 8 cubic, periodic and stoichiometric cells of 168 atoms, with no surface and no hydrogen of their own. A learned potential cooled each from a melt, at 10 K/ps from 1,900 to 700 K, at no pressure. r²SCAN relaxed the cells to zero pressure, though a cube keeps a shear stress of about 1 GPa, and aged them: it put a vacancy (neutral, and +2) or a proton at each O, or a hydride beside each metal atom, relaxed, undid that and relaxed again, and kept any form that was over 0.04 eV lower with no O–O or metal–metal bond. A wider search can still find lower ones. A sputtered or ALD film isn't made so, and its structure may differ.", "known_errors": "At 34 sites r²SCAN's search was repeated with twice the effort and another seed. Of their 60 forms, 49 kept their energy within 0.05 eV. Seven came out lower, by up to 0.4 eV (about 30% of r²SCAN's gap), and four higher, by up to 0.75. Forms in five compositions were relaxed again in cells eight times as large, in r²SCAN at the lower cutoff and with no new search. Some bare vacancies then gave their electrons to the band, and fell by 0.4 to 1.5 eV (30% of r²SCAN's gap or more), so the small cell can hold forms that a film wouldn't. They were all three neutral ones whose filled level lay within 0.3 eV of the conduction edge, three of 13 from there to 0.7, and seven of nine at +1 within 0.6, but none of 13 deeper forms. With electrons kept at the defect, 39 levels moved by 0.05 eV (root mean square; 4% of that gap), and 81 formation energies by 0.06, but 20 others, in which more than five atoms move over 0.5 Å, by 0.18 (15%). At the same structures, 16 r²SCAN levels differed in VASP by 0.04 eV, and 40 formation energies by 0.07 (root mean squares; 3 and 5% of the gap). From each method's conduction edge, 29 levels lay on average 0.57 eV higher in r²SCAN than in the RPA with G₀W₀'s edge, and 0.40 higher in HSE06 (19 and 14% of G₀W₀'s gap). DD-PBE0's and HISS's differed from the RPA's by 2 and 5% of it (root mean squares), though their gaps are 17% wider.", "lab_check": "We found no measured thermodynamic level or formation energy of this defect in an amorphous film, so those and their trends with composition are unchecked. HSE06's gap of amorphous InGaZnO₄ is 21% under measured ones, and DD-PBE0's and HISS's are 8 to 9% over.", "cell": {"atoms": "In12 Ga36 Zn24 O96", "side_Å": 12.84, "film's_density_g/cm³": 5.48}, "site": "cell 8, site 108 (GaZn3), an O that was chosen at random, apart from its cell's others", "that_O_in_the_perfect_film": {"its_metals_(and_how_many_O_each_has)": "Ga at 1.89 Å (5 O), Zn at 1.99 Å (4 O), Zn at 1.99 Å (4 O), Zn at 2.00 Å (4 O)", "Bader_charge_e": -1.31, "electron's_potential_energy_over_the_mean_at_O_eV": 0.15}, "cell's_gap_eV": {"r²SCAN": 1.59, "HSE06": 2.72, "DD-PBE0": 3.86, "HISS": 3.68, "HSE06, relaxed": 2.79}, "calculated_static_permittivity_in_the_correction": 11.3, "charges": [{"charge": "+2", "starting_structures": "31", "hydrogen_is": "one H on metal and a hydroxyl", "hydrogen": [{"nearest_O_Å": 2.704, "its_metals": "Zn at 1.76 Å (3 O), Zn at 1.80 Å (3 O), Ga at 2.15 Å (5 O)", "other_H_Å": 2.654, "Bader_charge_e": -0.48}, {"nearest_O_Å": 0.971, "next_O_Å": 2.06, "between_those_O_Å": 2.9, "nearest_O's_metals": "Ga at 1.88 Å (5 O), Zn at 2.10 Å (5 O)", "other_H_Å": 2.654, "Bader_charge_e": 0.58}], "from_the_chosen_site_Å": 1.64, "film's_change": {"furthest_move": "Zn by 0.87 Å", "move_over_0.5_Å": "2 Zn, 1 Ga and 1 O", "bonds_broken": "1 Ga–O and 2 Zn–O", "bonds_made": "2 Ga–O and 2 Zn–O"}, "atoms_within_3.5_Å_xyz": "H -0.43 -0.76 -1.00; H 0.43 0.76 1.00; O 0.64 -0.10 1.40; Ga 1.42 -1.14 0.03; Zn -0.84 0.58 -2.06; O 2.32 0.33 -0.79; O -0.02 2.18 -1.34; Zn -2.13 -1.25 -0.70; O 0.60 -2.71 0.72; O -2.31 0.92 1.64; O 0.01 2.73 1.43; Ga 1.80 2.01 -1.52; O -2.79 0.54 -1.45; O -2.34 -1.95 1.17; Ga -1.02 1.80 2.66; O 1.93 -2.43 -1.39; Ga -0.78 -2.84 1.87", "H's_wavenumbers_cm⁻¹": [3626, 1222, 1071, 1034, 701, 666], "formation_energy_eV": {"r²SCAN": 2.78, "HSE06": 3.06, "DD-PBE0": 4.0, "HISS": 3.9, "HSE06, relaxed": 3.11}, "of_which_the_images'_correction_in_r²SCAN_eV": 0.41, "to_add_for_a_free_energy_eV": {"for its O, against 0.2 bar of O₂": {"100 °C": -0.4}, "for its H, against 0.05 bar of H₂": {"100 °C": 0.75}, "note": "Those two gases can't be in equilibrium together. In H₂, water sets a far lower potential for O, which wasn't calculated."}}, {"charge": "+1", "starting_structures": "2, of which 2 gave electrons to the conduction band", "no_form": "r²SCAN found none here, and the hybrids weren't tried."}, {"charge": "0", "starting_structures": "39", "hydrogen_is": "two H on metals", "hydrogen": [{"nearest_O_Å": 2.377, "its_metals": "Zn at 1.61 Å (3 O), Ga at 1.79 Å (4 O)", "other_H_Å": 2.689, "Bader_charge_e": -0.44}, {"nearest_O_Å": 2.705, "its_metals": "Zn at 1.72 Å (3 O), Zn at 1.75 Å (3 O)", "other_H_Å": 2.689, "Bader_charge_e": -0.47}], "from_the_chosen_site_Å": 1.23, "film's_change": {"furthest_move": "O by 1.41 Å", "move_over_0.5_Å": "3 O, 1 Zn and 1 Ga", "bonds_broken": "1 In–O and 2 Zn–O", "bonds_made": "3 Ga–O and 2 Zn–O"}, "atoms_within_3.5_Å_xyz": "H -1.14 -0.68 0.20; H 1.14 0.68 -0.20; Zn 0.91 -0.64 -1.33; Zn -1.84 0.66 0.77; Zn 0.45 2.16 -0.77; O -0.77 -0.78 -2.15; O 1.07 -2.45 -0.49; O -1.48 2.31 -0.25; Ga -2.07 -1.49 -1.10; O -1.11 -0.07 2.63; O 2.00 -1.02 1.96; Ga 2.84 0.60 1.36; Ga 0.79 -0.25 3.11; O 0.54 1.83 -2.68; Ga 2.48 -2.23 0.65", "H's_wavenumbers_cm⁻¹": [1593, 1291, 1060, 1042, 829, 623], "formation_energy_eV": {"r²SCAN": 4.25, "HSE06": 4.15, "DD-PBE0": 4.17, "HISS": 4.38, "HSE06, relaxed": 4.14}, "to_add_for_a_free_energy_eV": {"for its O, against 0.2 bar of O₂": {"100 °C": -0.4}, "for its H, against 0.05 bar of H₂": {"100 °C": 0.63}, "note": "Those two gases can't be in equilibrium together. In H₂, water sets a far lower potential for O, which wasn't calculated."}}], "level_(+2/0)_from_the_conduction_edge_eV": {"r²SCAN": 0.73, "HSE06": 0.55, "DD-PBE0": 0.09, "HISS": 0.24, "HSE06, relaxed": 0.52}, "stable_charge_at_the_conduction_edge,_before_any_hop": {"r²SCAN": "+2", "HSE06": "+2", "DD-PBE0": "+2", "HISS": "+2", "HSE06, relaxed": "+2"}, "those_methods_agree_on_it": true, "formation_energy_of_this_site's_vacancy_with_no_H,_before_any_settling_elsewhere,_by_charge_eV": {"+2": {"r²SCAN": 3.1, "HSE06": 3.45, "DD-PBE0": 4.5, "HISS": 4.66, "HSE06, relaxed": 3.54}, "0": {"r²SCAN": 4.06, "HSE06": 3.9, "DD-PBE0": 3.96, "HISS": 4.21, "HSE06, relaxed": 3.89}}, "energy_of_filling_it_from_H₂,_for_each_H,_with_electrons_at_the_conduction_edge_eV": {"from charge 0 to 0": {"r²SCAN": 0.1, "HSE06": 0.13, "DD-PBE0": 0.11, "HISS": 0.09, "HSE06, relaxed": 0.13}, "from charge +2 to 0": {"r²SCAN": 0.57, "HSE06": 0.35, "DD-PBE0": -0.16, "HISS": -0.14, "HSE06, relaxed": 0.3}}, "note_on_the_runs": "A run of rough relaxations has up to four, with the time of all and the steps of the longest.", "run_times": ["rough r²SCAN relaxations of a search, in our DFT code, 36 runs (168 to 169 atoms): 57 to 679 s each on 8 vCPUs (AMD EPYC, Intel Xeon).", "relaxations with a learned potential, and not DFT, 2 runs (169 atoms): 6 to 8 s each on one shared H100.", "r²SCAN relaxation and single point, in our DFT code, 4 runs (168 to 169 atoms): 227 to 303 s each on 8 vCPUs (AMD EPYC).", "single points in HSE06, DD-PBE0, HISS, with the search for lower states, in our DFT code, 3 runs (168 to 169 atoms): 40 to 42 s each on one H200.", "HSE06 relaxation and single point, in our DFT code, 3 runs (168 to 169 atoms): 25 to 30 s each on one H200.", "r²SCAN force constants by finite differences, in our DFT code, 3 runs (168 to 169 atoms): 255 to 644 s each on 8 vCPUs (AMD EPYC).", "the molecule O₂ in each method, in our DFT code (2 atoms): 68 s on one H200.", "the molecule H₂ in each method, in our DFT code (2 atoms): 68 s on one H200.", "single points in r²SCAN, HSE06, DD-PBE0, HISS, with the search for lower states, in our DFT code (168 atoms): 141 s on one H200.", "single points in HSE06, with the search for lower states, in our DFT code (168 atoms): 35 s on one H200."]}